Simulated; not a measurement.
{"title": "Selective deposition: binding and first reactions of SiMe₂(NMe₂)₂ [bis(dimethylamino)dimethylsilane] on bare Co(0001)", "notation": "A star marks what is bound to the surface. Me is methyl and NMe₂ is dimethylamido.", "series": [{"series": "Selective deposition: SiMe₂(NMe₂)₂ [bis(dimethylamino)dimethylsilane] on each surface", "what_changes": "the surface"}, {"series": "Selective deposition: each inhibitor on bare Co(0001)", "what_changes": "the inhibitor"}], "method": {"slab": "The slab was cut from the bulk crystal, with 4 atomic layers. The lowest 2 are held at the bulk's places. For this record DFT relaxed all but the 32 held atoms of the slab's 64 (Co₆₄), in a periodic cell of 9.85 by 9.85 Å at 120° (0.84 nm²) that is 27.5 Å high.", "dft": "Plane-wave PAW DFT in our DFT code, with a cutoff of 510 eV (around which the plane waves fade out), a 3×3 mesh of k-points shifted from Γ by 0.5 and 0.5 of a step, Gaussian smearing of 0.2 eV and a dipole correction. Each gas is one molecule in a box, at the same cutoff. Structures were converged on r²SCAN+rVV10's own forces, to 0.03 eV/Å unless a doubt says otherwise, by our optimiser, in which a learned potential only chooses the next point. Each energy is then a single point with a search for lower electronic states, magnetic ones included. That search keeps the slab's magnetic order.", "search_for_poses": "Poses of the whole molecule were proposed by the learned potential PET-MAD-S 1.6.0, the learned potential PET-OMat-S 1.0.0 and another learned potential, from 320 starts and by brief heating. DFT relaxed 7 of the lowest. The bound state is the lowest that stayed whole, of those and of the reactions' own starts, and a lower one may exist.", "search_for_reactions": "The sorts of reaction were chosen by rule, from the molecule's groups and the face's sites. Each was searched with the potential PET-OMat (PET-OMat-S 1.0, learned from PBE with spin), with D3(BJ) added, from many docked starts at a few sites of each kind and from the lowest poses, by climbing from half-made bonds and by driving them. DFT followed the likeliest paths of the likeliest sorts, going by their tops and by how firmly their products are held. A product is its own path's, and a lower one may lie at another site. A saddle has a negative curvature in DFT, and was followed down on both sides. No barrier was searched for between the gas, the bound state and a path's own start. A lower path, or another reaction altogether, may exist.", "warnings": "The optimiser's points go through the program's interface for dynamics, which can warn of a trajectory's energy whenever the search jumps to an unrelated structure. A real change of electronic state at a given structure shows against its single point, and is then listed as a doubt.", "states": "All of these are r²SCAN+rVV10's, unless a key names another method. An atom's number is its place in the cell, and a bonded neighbour is any atom within about 1.3 times the sum of the covalent radii, which at a saddle can be a mere contact. Energies count from the surface before the step, with any arriving gas far away. An imaginary wavenumber is from DFT's curvature along a direction that the optimiser's model gave, so its size is a lower limit. Atoms' moments are Hirshfeld's. Where a molecule has no bound empty level, its LUMO is a state of its box. A d band's centre is taken from 10 eV below the Fermi level to 5 eV above. The dipole is the whole cell's, and is positive where its positive end is on top. Lists of vibrations hold the other atoms still, and so can give a smaller imaginary one. Positions are those of the molecule and the atoms that hold it, with the vacuum along +z."}, "known_errors": ["This method's transition states missed our check against measurements: r²SCAN+rVV10 put 18 of 19, mostly of small molecules on silicon and metals, lower against the gas than experiments do, and was off by 0.38 eV on average (76% of their mean size, or 3.7 decades in a rate at 250 °C), and rev-vdW-DF2 by 0.30 eV (59%). A second check judged r²SCAN+rVV10's mean errors by pass marks that we fixed beforehand. Its measurements are mostly of small molecules, and its desorptions mostly of weakly bound ones, near 200 K. The 55 free-energy barriers to desorption from metals were 22% off, mostly too high, which passes, but is no better than guessing one value for all (rev-vdW-DF2 was 30% off, mostly too low, and misses). Without Au and Ag r²SCAN+rVV10's error is 32%, which would miss. The 31 on bare oxides and graphite were 18% off, which passes (rev-vdW-DF2 was 29% off, and misses). The 20 prefactors of desorption were 1.5 decades off, mostly too high, which only just passes, but is no better than guessing one value for all. The 16 free-energy barriers to a first reaction on metals were 26% off, mostly too low, which misses (rev-vdW-DF2 was 26% off, mostly too low, and misses). The 14 free-energy barriers to a layer's decomposition on metals were 51% off, mostly too high, which misses, and is no better than guessing one value for all (rev-vdW-DF2 was 50% off, and misses). The worst was four times too high, in a perfect layer that left its fragments no free site, and 3 more layers gave no value. The 10 chances that a precursor reacts at a collision were 4.2 decades off, too high in 8, which misses, and is no better than guessing one value for all (rev-vdW-DF2 was 4.0 decades off, too high in 8, and misses). About half of those references are our estimates from the dose that saturates a face, whereas the calculation is for its best site. The 12 chances that H₂ or CH₄ reacts at a collision with a metal were 1.6 decades off, too high in 12, which passes (rev-vdW-DF2 was 1.0 decades off, too high in 10, and passes). The 43 full layers' densities were 27% off, which misses. On metals the outcome was right for 42 of 43 molecules that react on heating, and 18 of 27 that leave whole, which misses. Another 5 of its slowest cases hadn't ended. No rate was checked for a precursor of Mo, Ru or Hf, on a native oxide, or for any precursor on a layer.", "In r²SCAN+rVV10, 39 bound states moved by 0.02 eV on average (1% of the binding), and by 0.2 eV at most. The tops of 34 fastest reactions moved by 0.11 eV (11% of the barrier): four were lower by 0.1 to 0.5 eV, and three were higher, the worst by 0.8 and 1.2 eV. Once a slower reaction's top fell by 0.5 eV, which made it the fastest. Both searches share their potentials and their rules for sites, so they can miss the same path.", "Four cases with cobalt's spin, three of them on its oxide, were repeated in VASP as r²SCAN+rVV10 single points. Of their 14 energies, 12 agree within 0.03 eV (by 1% of their mean size, on average). The other two are 0.4 and 1.1 eV higher in VASP (32% and 24%), which kept another spin in the first, and probably another electronic state in the second. Two repeats on the metal didn't finish.", "Outside the rates, energies are electronic ones, extrapolated to no smearing, with no zero-point, thermal or entropy terms and no spin–orbit coupling. They hold for this slab and coverage, and the slab's size wasn't varied for this case.", "The face is one ideal slab, without steps, defects or impurities other than any that its description names, and it carries one such molecule in each cell.", "These are calculated steps on ideal slabs, and no forecast of whether or where a film grows, even where the methods agree. A rule that we built on such steps called 22 of 50 published cases of selective deposition rightly (44%), where always saying “no selectivity” gets 25."], "doubts": ["Some of these results are doubtful; see the notes after them."], "binding": {"value": {"quantity": "adsorption energy, which is negative where it binds. With its sign turned it's the barrier to desorption, if none lies in the way of adsorption", "eV": {"r²SCAN+rVV10": -1.42, "optB88-vdW": -1.23, "rev-vdW-DF2": -1.1, "RPBE": 1.05}}, "relaxed_poses_above_the_lowest_in_r²SCAN+rVV10_eV": "0.00, 0.00, 0.00, 0.00, 0.31, 0.36 (it reacted), 0.64. These are the relaxations' own energies, before any search for a lower magnetic state.", "held_by": "2 bonds between its N and the face's Co", "shortest_distances_Å": {"its N to the face's Co": 2.26}, "its_most_stretched_bond": "Si–N, by 4%", "states": {"the surface alone": {"bonded_neighbours_Å": {"Co49": "9 Co at 2.39 to 2.46", "Co50": "9 Co at 2.39 to 2.46"}, "bader_charges_e": {"Co49": -0.02, "Co50": -0.02}, "moments_muB": {"cell": 114.57, "Co49": 1.8, "Co50": 1.8}, "work_function_eV": 5.11, "d_band_centres_from_the_fermi_level_eV": {"Co49": -1.72, "Co50": -1.72}, "cell's_moment_by_method_muB": {"r²SCAN+rVV10": 114.6, "rev-vdW-DF2": 106.6, "optB88-vdW": 106.2, "RPBE": 107.5}, "dipole_e_Å": 0.02}, "the free molecule": {"bonded_neighbours_Å": {"Si65": "N75 1.72, N84 1.72, C66 1.87, C70 1.87", "N75": "C76 1.45, C74 1.45, Si65 1.72", "N84": "C83 1.45, C85 1.45, Si65 1.72"}, "bader_charges_e": {"Si65": 3.08, "N75": -1.53, "N84": -1.53}, "homo_lumo_gap_eV": {"r²SCAN+rVV10": 4.71}}, "the bound molecule": {"bonded_neighbours_Å": {"Co49": "N84 2.26, 9 Co at 2.47 to 2.55", "Co50": "N75 2.26, 9 Co at 2.47 to 2.55", "Si65": "N75 1.79, N84 1.79, C66 1.86, C70 1.88", "N75": "C76 1.48, C74 1.48, Si65 1.79, Co50 2.26", "N84": "C85 1.48, C83 1.48, Si65 1.79, Co49 2.26"}, "bader_charges_e": {"Co49": 0.13, "Co50": 0.13, "Si65": 3.04, "N75": -1.45, "N84": -1.45, "sum over the atoms from the gas": -0.03}, "moments_muB": {"cell": 114.65, "Co49": 1.8, "Co50": 1.79, "Si65": -0.01, "N75": 0.01, "N84": 0.01}, "work_function_eV": 2.98, "dipole_e_Å": 1.02}}, "vibrations": {"method": "r²SCAN+rVV10, harmonic, with imaginary wavenumbers written as negative", "moving_atoms": "C6H18N2Si", "zero_point_energy_less_the_reactants_eV": 0.05, "wavenumbers_per_cm": [3116, 3114, 3100, 3097, 3090, 3075, 3070, 3059, 3020, 3009, 3004, 3000, 2998, 2948, 2942, 2939, 2930, 2927, 1501, 1488, 1483, 1478, 1472, 1463, 1459, 1451, 1450, 1442, 1441, 1436, 1429, 1415, 1412, 1408, 1285, 1271, 1235, 1235, 1167, 1161, 1116, 1108, 1105, 1100, 1029, 1023, 920, 910, 837, 821, 785, 743, 709, 668, 667, 590, 456, 427, 403, 391, 364, 347, 332, 326, 286, 269, 257, 249, 247, 240, 211, 194, 180, 179, 135, 110, 89, 87, 61, 51, 37]}, "positions_Å": "Co49 1.25 17.75 12.23; Co50 -0.02 19.94 12.23; Si65 0.13 18.58 15.25; C66 -1.48 17.67 15.28; H67 -1.36 16.72 15.81; H68 -2.22 18.25 15.83; H69 -1.91 17.44 14.30; C70 0.62 18.86 17.04; H71 -0.15 19.43 17.55; H72 1.57 19.39 17.16; H73 0.71 17.90 17.56; C74 -1.34 20.77 14.89; N75 -0.04 20.18 14.48; C76 1.00 21.14 14.89; H77 -1.42 21.77 14.44; H78 -2.18 20.18 14.53; H79 -1.40 20.88 15.98; H80 0.84 22.09 14.36; H81 2.00 20.79 14.62; H82 0.96 21.34 15.97; C83 1.25 16.18 14.89; N84 1.42 17.60 14.48; C85 2.78 17.99 14.91; H86 1.28 16.07 15.98; H87 2.06 15.59 14.46; H88 0.31 15.78 14.50; H89 2.92 17.83 15.98; H90 2.99 19.04 14.66; H91 3.51 17.38 14.37"}, "reactions": [{"sort": "scission of one of its C–H bonds", "equation": "SiMe₂(NMe₂)₂ → C₆H₁₇N₂Si* + H*, by C–H scission", "reacting_bonds": {"where_the_path's_search_began": "at a C bonded to three H and one Si, over one Co atom", "bonds_to_break": ["C70–H72"], "pairs_that_the_search_drew_together": ["H72–Co52", "C70–Co52"]}, "outcome": "One saddle was found on the path. The product has a lower form, which a learned potential found and DFT relaxed, and the way to it wasn't calculated. The reaction energy is that form's.", "doubts": ["Some of these results are doubtful; see the notes after them."], "values": [{"quantity": "barrier, from the bound molecule to the highest saddle", "eV": {"r²SCAN+rVV10": 0.67, "optB88-vdW": 0.7, "rev-vdW-DF2": 0.58, "RPBE": 0.89}, "agreement": "The slab's 3 methods with dispersion span 0.12 eV, or 18% of r²SCAN+rVV10's value."}, {"quantity": "energy of the highest saddle, from the reactants apart", "eV": {"r²SCAN+rVV10": -0.75, "optB88-vdW": -0.53, "rev-vdW-DF2": -0.52, "RPBE": 1.94}, "agreement": "The slab's 3 methods with dispersion agree on the sign, and span 0.23 eV, or 31% of r²SCAN+rVV10's value. RPBE, without dispersion, has the opposite sign to r²SCAN+rVV10."}, {"quantity": "reaction energy with all the products on the surface, from the reactants apart", "eV": {"r²SCAN+rVV10": -1.62, "optB88-vdW": -1.27, "rev-vdW-DF2": -1.27, "RPBE": 1.26}}], "states": [{"state": "the path's start", "is": "a minimum", "energy_eV": -1.42, "lengths_Å": {"C70–H72": 1.1, "H72–Co52": 2.46, "C70–Co52": 3.33}, "bonded_neighbours_Å": {"Co52": "9 Co at 2.34 to 2.51", "C70": "H71 1.09, H73 1.09, H72 1.10, Si65 1.86", "H72": "C70 1.10"}, "bader_charges_e": {"Co52": -0.04, "C70": -0.8, "H72": 0.04, "sum over the atoms from the gas": -0.03}, "moments_muB": {"cell": 114.64, "Co52": 1.8, "C70": -0.01, "H72": -0.01}, "work_function_eV": 2.98, "dipole_e_Å": 1.02, "other_bonds_since_the_reactants": "Co53–N84 and Co56–N75 formed"}, {"state": "the saddle", "is": "a saddle", "energy_eV": -0.75, "lengths_Å": {"C70–H72": 1.53, "H72–Co52": 1.6, "C70–Co52": 2.19}, "imaginary_wavenumber_per_cm": 851, "bonded_neighbours_Å": {"Co52": "H72 1.60, C70 2.19, 9 Co at 2.46 to 2.54", "C70": "H71 1.09, H73 1.09, Si65 1.84, Co52 2.19", "H72": "Co52 1.60"}, "bader_charges_e": {"Co52": 0.09, "C70": -0.99, "H72": -0.11, "sum over the atoms from the gas": -0.35}, "moments_muB": {"cell": 114.38, "Co52": 1.47, "C70": -0.05, "H72": -0.02}, "work_function_eV": 3.08, "dipole_e_Å": 0.97, "other_bonds_since_the_reactants": "Co53–N84 and Co56–N75 formed"}, {"state": "the path's end", "is": "a minimum", "energy_eV": -0.97, "lengths_Å": {"C70–H72": 2.21, "H72–Co52": 1.75, "C70–Co52": 2.08}, "bonded_neighbours_Å": {"Co52": "H72 1.75, C70 2.08, 9 Co at 2.48 to 2.63", "C70": "H73 1.09, H71 1.09, Si65 1.80, Co52 2.08", "H72": "Co63 1.65, Co64 1.66, Co52 1.75"}, "bader_charges_e": {"Co52": 0.21, "C70": -1.09, "H72": -0.3, "sum over the atoms from the gas": -0.65}, "moments_muB": {"cell": 114.65, "Co52": 1.63, "C70": -0.02, "H72": -0.02}, "work_function_eV": 3.29, "dipole_e_Å": 0.87, "other_bonds_since_the_reactants": "Co53–N84, Co56–N75, Co63–H72 and Co64–H72 formed"}, {"state": "the settled product", "bonded_neighbours_Å": {"Co52": "C70 2.04, 9 Co at 2.38 to 2.51, Si65 2.87", "C70": "H71 1.10, H73 1.11, Si65 1.87, Co52 2.04", "H72": "Co64 1.73, Co59 1.74, Co60 1.74"}, "bader_charges_e": {"Co52": 0.07, "C70": -1.13, "H72": -0.38}, "moments_muB": {"cell": 114.79, "Co52": 1.65, "C70": 0.01, "H72": -0.01}, "work_function_eV": 3.11, "dipole_e_Å": 0.95}], "vibrations_at_its_top": {"method": "r²SCAN+rVV10, harmonic, with imaginary wavenumbers written as negative", "moving_atoms": "C6H18CoN2Si", "zero_point_energy_less_the_reactants_eV": -0.1, "wavenumbers_per_cm": [3137, 3112, 3098, 3095, 3076, 3066, 3060, 3023, 3019, 3017, 3014, 3005, 3002, 2957, 2954, 2942, 2939, 1530, 1500, 1487, 1486, 1477, 1475, 1458, 1456, 1450, 1448, 1444, 1441, 1435, 1416, 1408, 1386, 1266, 1235, 1235, 1168, 1162, 1117, 1107, 1107, 1099, 1032, 1027, 1014, 1010, 923, 915, 798, 783, 717, 699, 693, 655, 596, 522, 477, 433, 429, 409, 397, 351, 343, 318, 283, 282, 270, 241, 240, 232, 226, 212, 195, 194, 182, 174, 150, 136, 124, 108, 74, 69, 39, -853]}, "positions_Å": {"the saddle": "Co52 -2.50 7.09 12.19; Co53 -1.24 9.30 12.19; Co56 0.04 7.08 12.18; Si65 -1.30 7.78 14.91; C66 -1.24 7.81 16.80; H67 -2.12 8.31 17.20; H68 -1.26 6.79 17.20; H69 -0.36 8.31 17.20; C70 -2.81 6.90 14.36; H71 -2.80 5.88 14.76; H72 -3.61 6.45 13.13; H73 -3.69 7.39 14.78; C74 1.45 7.41 14.92; N75 0.17 6.91 14.38; C76 0.07 5.50 14.81; H77 2.26 6.78 14.54; H78 1.66 8.42 14.58; H79 1.47 7.38 16.01; H80 0.92 4.94 14.40; H81 -0.84 5.02 14.43; H82 0.10 5.41 15.91; C83 -0.29 10.37 14.93; N84 -1.35 9.49 14.38; C85 -2.64 10.08 14.81; H86 0.69 10.06 14.61; H87 -0.33 10.40 16.03; H88 -0.46 11.38 14.55; H89 -3.48 9.52 14.41; H90 -2.70 11.10 14.41; H91 -2.71 10.14 15.90", "the settled product": "Co52 -2.49 7.09 12.00; Co53 -1.28 9.27 12.18; Co56 -0.01 7.06 12.17; Co59 -6.17 4.96 12.02; Co60 2.48 7.12 12.00; Co64 -4.90 7.12 12.14; Si65 -1.75 7.55 14.73; C66 -1.99 7.42 16.60; H67 -1.20 7.90 17.18; H68 -2.94 7.88 16.89; H69 -2.05 6.38 16.91; C70 -3.20 6.74 13.88; H71 -3.28 5.71 14.26; H72 -6.18 6.38 13.02; H73 -4.11 7.25 14.25; C74 1.01 7.20 15.07; N75 -0.20 6.72 14.37; C76 -0.35 5.30 14.74; H77 1.83 6.51 14.84; H78 1.31 8.18 14.70; H79 0.87 7.23 16.16; H80 0.53 4.74 14.40; H81 -1.23 4.85 14.27; H82 -0.44 5.18 15.83; C83 -0.58 10.08 15.03; N84 -1.64 9.30 14.36; C85 -2.92 9.93 14.75; H86 -0.72 11.14 14.78; H87 0.40 9.80 14.67; H88 -0.62 9.97 16.12; H89 -3.78 9.43 14.29; H90 -2.93 10.97 14.40; H91 -3.05 9.93 15.84"}, "notes_on_the_results": {"doubts": ["In the saddle the molecule comes within 2.7 Å of its periodic image, so the values are those of a crowded layer."]}}, {"sort": "scission of its Si–NMe₂ bond", "equation": "SiMe₂(NMe₂)₂ → SiMe₂(NMe₂)* + NMe₂*", "reacting_bonds": {"where_the_path's_search_began": "with the molecule's Si brought to a Co atom bonded to nine Co, and its N to a Co atom bonded to nine Co", "bonds_to_break": ["Si65–N84"], "pairs_that_the_search_drew_together": ["Si65–Co52", "N84–Co64"]}, "outcome": "One saddle was found on the path. The product has a lower form, which a learned potential found and DFT relaxed, and the way to it wasn't calculated. The reaction energy is that form's.", "doubts": ["Some of these results are doubtful; see the notes after them."], "values": [{"quantity": "barrier, from the bound molecule to the highest saddle", "eV": {"r²SCAN+rVV10": 0.87, "optB88-vdW": 0.96, "rev-vdW-DF2": 0.86, "RPBE": 1.15}, "agreement": "The slab's 3 methods with dispersion span 0.10 eV, or 11% of r²SCAN+rVV10's value."}, {"quantity": "energy of the highest saddle, from the reactants apart", "eV": {"r²SCAN+rVV10": -0.56, "optB88-vdW": -0.28, "rev-vdW-DF2": -0.24, "RPBE": 2.2}}, {"quantity": "reaction energy with all the products on the surface, from the reactants apart", "eV": {"r²SCAN+rVV10": -1.49, "optB88-vdW": -1.22, "rev-vdW-DF2": -1.18, "RPBE": 1.32}}], "states": [{"state": "the saddle", "is": "a saddle", "energy_eV": -0.56, "lengths_Å": {"Si65–N84": 2.09, "Si65–Co52": 3.1, "N84–Co64": 2.13}, "imaginary_wavenumber_per_cm": 129, "bonded_neighbours_Å": {"Co52": "9 Co at 2.36 to 2.50", "Co64": "N84 2.13, 9 Co at 2.41 to 2.61, Si65 2.41", "Si65": "C70 1.89, C66 1.90, N75 1.90, N84 2.09, Co64 2.41", "N84": "C85 1.47, C83 1.48, Si65 2.09, Co64 2.13"}, "bader_charges_e": {"Co52": 0.02, "Co64": -0.06, "Si65": 2.51, "N84": -1.28, "sum over the atoms from the gas": -0.3}, "moments_muB": {"cell": 114.67, "Co52": 1.84, "Co64": 1.54, "Si65": -0.1, "N84": 0.02}, "work_function_eV": 3.52, "dipole_e_Å": 0.76, "other_bonds_since_the_reactants": "Co49–N75 formed"}, {"state": "the settled product", "bonded_neighbours_Å": {"Co52": "9 Co at 2.39 to 2.49, Si65 2.80", "Co64": "Si65 2.29, 9 Co at 2.41 to 2.52", "Si65": "N75 1.83, C66 1.89, C70 1.90, Co64 2.29, Co52 2.80", "N84": "C83 1.47, C85 1.47, Co59 2.01, Co54 2.02"}, "bader_charges_e": {"Co52": 0.03, "Co64": -0.3, "Si65": 2.18, "N84": -1.11}, "moments_muB": {"cell": 114.7, "Co52": 1.8, "Co64": 1.46, "Si65": -0.06, "N84": 0.09}, "work_function_eV": 3.57, "dipole_e_Å": 0.74}], "notes_on_the_results": {"doubts": ["In the saddle the molecule comes within 2.3 Å of its periodic image, so the values are those of a crowded layer."]}}], "rates": {"about": "Rates are by transition-state theory, from each named method's energies on r²SCAN+rVV10's structures, with a value for each temperature. The spread is the range of the methods' logarithms. rev-vdW-DF2 and optB88-vdW are close kin, so their agreement shows little. Gases are ideal, with their translation, rigid rotation, symmetry number and spin. Calculated vibrations are r²SCAN+rVV10's harmonic ones, of the whole molecule and of the surface's light atoms that it engages. A small imaginary one counts as real, and any under 50 cm⁻¹ is raised to that. Estimated vibrations come from a rule of ours, which turns a gas's rigid motions into soft vibrations and is fitted to calculated ones, so their prefactors are only typical ones. On 919 calculated states, most of them outside that fit, it misses the free energy's thermal part by 12% on average (about 13-fold in a rate at 280 °C), and by far more with bulky ligands, so it's shifted to match a like calculated state where there is one. Every site is taken to cover 0.2 nm², to match the calculated one, to ignore its neighbours and to trap each molecule that strikes it while it's empty. Desorption follows from that by detailed balance. “At once” marks a constant over kT/h, about 10¹³ s⁻¹, where this theory fails and no spread is given. A reaction's rate is how fast an unreacted site is converted for good, if that were its only reaction. A product can fall back until its by-product leaves, or until a further step uses it up, which is assumed to take a second. Only the time that a site spends unreacted is counted, so a rate can exceed that step's. An H atom that splits off an arriving molecule on a metal is assumed not to return. The rate includes the wait for a molecule, so it can't exceed the collisions, and methods that all reach that limit may still differ on the barrier. Tunnelling, other conformers and a weakly bound molecule's free gliding are left out, so the spread isn't the whole error. These are single steps on an ideal face, and not rates of growth.", "celsius": [150, 250, 350, 450], "gas_pressure_Pa": 10, "log10_collisions_with_a_site_per_second": [4.3, 4.3, 4.2, 4.2], "the_whole_molecule": {"vibrations": "calculated", "entropy_of_adsorption_J_per_mol_K_at_250_C_and_1_bar": -234, "desorption": {"log10_prefactor_per_second_at_250_C": 20.3, "arrhenius_activation_energy_eV_at_250_C": {"r²SCAN+rVV10": 1.34, "rev-vdW-DF2": 1.02, "optB88-vdW": 1.15}, "log10_rate_constant_per_second": {"r²SCAN+rVV10": [4.3, 7.3, 9.4, 10.9], "rev-vdW-DF2": [8.1, 10.5, 12.0, 13.1], "optB88-vdW": [6.5, 9.2, 10.9, 12.2], "spread": [3.8, 3.2, 2.6, 2.2]}}, "log10_share_of_sites_taken_if_it_did_not_react": {"r²SCAN+rVV10": [-0.3, -3.1, -5.2, -6.7], "rev-vdW-DF2": [-3.8, -6.2, -7.8, -8.9], "optB88-vdW": [-2.2, -4.9, -6.7, -8.0], "spread": [3.5, 3.1, 2.6, 2.2]}}, "reactions": [{"equation": "SiMe₂(NMe₂)₂ → C₆H₁₇N₂Si* + H*, by C–H scission", "note": "By r²SCAN+rVV10 at 150 °C its H could return within a second, so its rate holds only if that H is carried off.", "vibrations": "calculated", "over_its_transition_state_from_the_bound_molecule": {"log10_prefactor_per_second_at_250_C": 12.4, "arrhenius_activation_energy_eV_at_250_C": {"r²SCAN+rVV10": 0.54, "rev-vdW-DF2": 0.45, "optB88-vdW": 0.57}, "log10_rate_constant_per_second": {"r²SCAN+rVV10": [5.9, 7.2, 8.0, 8.6], "rev-vdW-DF2": [7.0, 8.0, 8.7, 9.2], "optB88-vdW": [5.6, 6.9, 7.8, 8.4], "spread": [1.4, 1.1, 0.9, 0.8]}}, "log10_reverse_rate_constant_per_second": {"r²SCAN+rVV10": [2.7, 4.7, 6.1, 7.1], "rev-vdW-DF2": [4.1, 5.8, 7.0, 7.9], "optB88-vdW": [4.3, 6.0, 7.1, 8.0], "spread": [1.6, 1.3, 1.0, 0.9]}, "log10_chance_that_a_colliding_molecule_reacts_before_it_leaves": {"r²SCAN+rVV10": [0.0, -0.4, -1.4, -2.2], "rev-vdW-DF2": [-1.1, -2.4, -3.3, -3.9], "optB88-vdW": [-1.0, -2.3, -3.2, -3.8], "spread": [1.1, 2.0, 1.9, 1.7]}, "log10_rate_per_site_per_second_if_it_were_the_only_reaction": {"r²SCAN+rVV10": [4.3, 3.9, 2.8, 2.0], "rev-vdW-DF2": [3.2, 1.9, 1.0, 0.3], "optB88-vdW": [3.4, 2.0, 1.1, 0.4], "spread": [1.1, 2.0, 1.8, 1.7]}}, {"equation": "SiMe₂(NMe₂)₂ → SiMe₂(NMe₂)* + NMe₂*", "note": "By r²SCAN+rVV10 at 150 °C its product mostly falls back, so its rate rests on the assumed further step, and would be higher if that is quicker, as when its parts move apart on the metal or one of them desorbs.", "vibrations": "calculated and estimated", "over_its_transition_state_from_the_bound_molecule": {"log10_prefactor_per_second_at_250_C": 12.0, "log10_rate_constant_per_second": {"r²SCAN+rVV10": [2.0, 3.9, 5.2, 6.1], "rev-vdW-DF2": [2.1, 4.0, 5.2, 6.2], "optB88-vdW": [0.9, 3.0, 4.5, 5.5], "spread": [1.2, 1.0, 0.7, 0.7]}}, "log10_rate_per_site_per_second_if_it_were_the_only_reaction": {"r²SCAN+rVV10": [0.8, -2.3, -4.7, -6.4], "rev-vdW-DF2": [-2.6, -5.3, -7.2, -8.5], "optB88-vdW": [-2.1, -4.9, -6.8, -8.2], "spread": [3.4, 3.0, 2.5, 2.1]}}]}, "notes_on_the_results": {"doubts": ["The bound molecule comes within 2.8 Å of its periodic image, so its energy includes that contact."]}, "run_times": ["placing of the adsorbate's starts, by geometry alone: 6 s on 4 vCPUs (AMD EPYC).", "relaxations with a learned potential, and not DFT, 2 runs (91 atoms): 4 to 42 s each on one shared H100.", "anneals by molecular dynamics, and relaxations with a learned potential, and not DFT, 3 runs (91 atoms): 50 to 72 s each on one shared H100.", "search for poses with the learned potential PET-MAD-S 1.6.0 and D3 (91 atoms): 1,495 s on 16 vCPUs (AMD EPYC).", "search for poses with the learned potential PET-OMat-S 1.0.0 and D3 (91 atoms): 1,004 s on 16 vCPUs (AMD EPYC).", "r²SCAN+rVV10 relaxation in our DFT code, with the learned potential PET-OMat choosing the steps, 10 runs (64 to 91 atoms): 362 to 1,802 s each on 16 vCPUs (AMD EPYC, Intel Xeon).", "r²SCAN+rVV10 single point in our DFT code, with a search for lower electronic states, 10 runs (64 to 91 atoms): 321 to 640 s each on 16 vCPUs (AMD EPYC).", "r²SCAN+rVV10 relaxation of a molecule in our DFT code, with the learned potential PET-MAD choosing the steps (27 atoms): 34 s on 8 vCPUs (AMD EPYC).", "r²SCAN+rVV10 single point of a molecule in our DFT code, with a search for lower electronic states (27 atoms): 32 s on 8 vCPUs (AMD EPYC).", "search for the step's paths with the learned potential PET-OMat and D3(BJ), 2 runs (91 atoms): 1,879 to 2,795 s each on 16 vCPUs (AMD EPYC).", "r²SCAN+rVV10 search for saddles and their ends in our DFT code, with the learned potential PET-OMat choosing the steps, 2 runs (91 atoms): 4,177 to 13,303 s each on 16 vCPUs (AMD EPYC).", "rev-vdW-DF2 single point in our DFT code, with a search for lower electronic states, 4 runs (64 to 91 atoms): 133 to 273 s each on 16 vCPUs (AMD EPYC).", "optB88-vdW single point in our DFT code, with a search for lower electronic states, 4 runs (64 to 91 atoms): 136 to 254 s each on 16 vCPUs (AMD EPYC).", "RPBE single point in our DFT code, with a search for lower electronic states, 4 runs (64 to 91 atoms): 131 to 324 s each on 16 vCPUs (AMD EPYC).", "rev-vdW-DF2 single point of a molecule in our DFT code, with a search for lower electronic states (27 atoms): 26 s on 8 vCPUs (AMD EPYC).", "optB88-vdW single point of a molecule in our DFT code, with a search for lower electronic states (27 atoms): 21 s on 8 vCPUs (AMD EPYC).", "RPBE single point of a molecule in our DFT code, with a search for lower electronic states (27 atoms): 14 s on 8 vCPUs (AMD EPYC).", "rev-vdW-DF2 single points on 3 structures in our DFT code, with a search for lower electronic states, 2 runs (91 atoms): 721 to 860 s each on 16 vCPUs (AMD EPYC).", "optB88-vdW single points on 3 structures in our DFT code, with a search for lower electronic states, 2 runs (91 atoms): 607 to 927 s each on 16 vCPUs (AMD EPYC).", "RPBE single points on 3 structures in our DFT code, with a search for lower electronic states, 2 runs (91 atoms): 730 to 838 s each on 16 vCPUs (AMD EPYC).", "r²SCAN+rVV10 force constants by finite differences in our DFT code, 10 runs (64 to 91 atoms): 745 to 9,000 s each on 16 vCPUs (AMD EPYC).", "r²SCAN+rVV10 force constants by finite differences in our DFT code (27 atoms): 1,306 s on 8 vCPUs (AMD EPYC)."]}